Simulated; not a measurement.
{"formula": "Ag2Pt(NH3)4(C2O4)2", "space_group": "P2_1/c", "property": "Bader charges", "method": {"name": "r²SCAN+rVV10, with Bader's analysis of the density", "program": "our DFT code", "known_error": "In our tests on over 100 crystals, our DFT code's and VASP's mean charges of an element differed by 0.01 e in the median, and by about 0.3 e at most, in perchlorates, where our DFT code's match a calculation with all the electrons."}, "notes": ["Sites are numbered by element in the order of the structure's list, and are given only where an element's atoms differ by 0.05 e or more.", "A Bader charge is not an oxidation state: in a salt it's usually smaller, and in an alloy it also counts how the atoms share the space.", "Our own script averages the atoms' charges, and gives any maximum of the density on a bond between two like atoms of a non-metal or metalloid to those atoms.", "The values leave out spin–orbit coupling.", "The remaining notes are on the crystal's structure and ground state.", "r²SCAN+rVV10 puts Cu's and Ag's filled d levels too high, so such a compound's gap is typically 0.6 to 1.1 eV too narrow, and can close.", "With spin–orbit coupling a gap in r²SCAN+rVV10 is usually too narrow, so it needn't be nearer the real one than the gap without."], "caution": "The crystal's structure or ground state is in some doubt; see the notes after the results.", "values": {"mean_charges_e": {"Ag": 0.54, "Pt": 0.93, "C": 1.71, "O": -1.19, "N": -1.15, "H": 0.44}, "charges_of_unlike_sites_e": {"O1": -1.25, "O2": -1.14, "O3": -1.15, "O4": -1.24, "H1": 0.41, "H2": 0.46, "H3": 0.44, "H4": 0.44, "H5": 0.43, "H6": 0.46}, "mean_basin_volumes_Å3": {"Ag": 24.3, "Pt": 19.6, "C": 4.8, "O": 14.9, "N": 15.0, "H": 3.2}}, "structure": {"cell": {"a": 3.416, "b": 8.911, "c": 20.417, "beta": 101.66}, "sites": [["Ag", "4e", 0.4902, 0.2392, 0.165], ["Pt", "2a", 0, 0, 0], ["C", "4e", 0.0196, 0.7439, 0.5868], ["C", "4e", 0.0567, 0.104, 0.8732], ["O", "4e", 0.0219, 0.6302, 0.111], ["O", "4e", 0.0471, 0.5222, 0.4038], ["O", "4e", 0.089, 0.716, 0.528], ["O", "4e", 0.1151, 0.1161, 0.816], ["N", "4e", 0.4259, 0.1271, 0.2538], ["N", "4e", 0.4809, 0.633, 0.9217], ["H", "4e", 0.2469, 0.0948, 0.5551], ["H", "4e", 0.28, 0.1964, 0.2808], ["H", "4e", 0.2591, 0.033, 0.2405], ["H", "4e", 0.3723, 0.6952, 0.9559], ["H", "4e", 0.3164, 0.5968, 0.2148], ["H", "4e", 0.3061, 0.5401, 0.9097]], "relaxed_in": "r²SCAN+rVV10", "starting_structure": "a measured one from the Crystallography Open Database"}, "ground_state": {"method": "r²SCAN+rVV10", "program": "our DFT code", "energy_above_hull_meV_per_atom": 149, "magnetic_order": "none"}, "notes_on_the_results": {"notes": ["The remaining notes are on the crystal's structure and ground state.", "Its volume ends 6% smaller than in the measured structure from which it began. The calculation leaves out thermal and zero-point expansion.", "The ground state's band edges weren't searched for again with spin–orbit coupling, so its gap with that may be too wide."]}, "run_times": {"this_property": ["Our DFT code, r²SCAN+rVV10 single point with Bader charges (62 atoms, 72 k-points): 54 s on 16 vCPUs (Intel Xeon)."]}}